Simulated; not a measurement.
{"fragment": "AlH2(CH3CH(CH3)O)", "formula": "AlC3H9O", "face": "Al₃Ti(110)", "about": "Part of a network of reactions for the thermal atomic layer deposition of Al3Ti on itself. The slab was cut from the crystal at rev-vdW-DF2's lattice (a = 3.833, c = 8.610 Å), and is 8.1 Å thick, with its lowest 57% of atoms held and Al outermost. In rev-vdW-DF2 it had the lowest surface energy of 23 endings of 9 low-index faces that aren't polar, each in its smallest cell, at chemical potentials midway between those of the film's equilibria with its two neighbouring solids. In rev-vdW-DF2's tests of this slab with Cl, CO and an adatom, a finer k-mesh than the energies' moved an energy of adsorption by up to 0.03 eV (1.9%), a wider cell (where the site was the same) by 0.007 eV (0.5%), and more held layers by 0.07 eV (4.5%), where the percentages are of those energies' mean size.", "method": "Plane-wave PAW DFT. rev-vdW-DF2 made the structures and vibrations, from starts that learned potentials proposed, and r²SCAN+rVV10, optB88-vdW and RPBE are single points on those structures. optB88-vdW is close kin to rev-vdW-DF2, so their agreement shows little, and RPBE has no dispersion, so it binds large fragments too weakly. A star marks what is adsorbed. Each fragment is alone in its cell on a clean face, where a film that grows is crowded and rough. Energies are electronic, with no zero-point energy unless they say so. The slab is Al66Ti18, with its lowest 48 atoms held, in a cell of 1.40 nm² by 25 Å, with a dipole correction. Its k-mesh is 2×2 shifted for structures and 3×3 shifted for energies, which are extrapolated from a Gaussian smearing of 0.2 eV. Each energy had a search for lower electronic states. rev-vdW-DF2's also tested for a magnet, and the other methods have spin only where it found one. Free molecules and solids were relaxed in rev-vdW-DF2 too, in cells and meshes of their own, and each method has one cutoff for them and the slab. Atoms count as bonded within 1.22 times the sum of their covalent radii plus 0.1 Å, and hollows of different stacking aren't told apart. Wavenumbers are with the slab held still, so by the reduced mass the stretch of a bond to one of its atoms is too low, by up to about half where that atom is much the lighter.", "search": "The learned potential PET-MAD relaxed 112 starts, which were made by docking it at random sites. It then tried 96 changes to the lowest. Another learned potential relaxed 144 more starts. DFT relaxed 5 of the proposed structures.", "known_errors": ["Against 9 binding energies of H, O and small molecules on Ru, Rh and Ir, derived from measurements, the mean absolute error was 0.33 eV (29% of the mean size) in rev-vdW-DF2, 0.49 (43%) in r²SCAN+rVV10, 0.33 (29%) in optB88-vdW and 0.29 (25%) in RPBE. In rev-vdW-DF2, all of them were too strong. RPBE's error is mostly that of NH₃ and two alkanes, which it binds too weakly or not at all. In rev-vdW-DF2, 7 differences between them of over 0.2 eV (0.61 on average) were 25% off, and 100% had the right sign. So rev-vdW-DF2 missed our pass mark (0.2 eV and 25%, with differences under 50% off and 85% right in sign). Trends between faces are barely tested. No measured case had a halogen, a precursor or a large ligand, or was on Mo or a compound.", "In all 26 whole reactions that were checked against tabulated enthalpies (of metal halides, carbonyls and RuO₄), all four methods put the way from the gaseous precursor to the film too far uphill, by a mean 1.6 to 1.9 eV a molecule (47% to 57% of the mean size). Their spread doesn't show this error, and how it's shared among the steps is unknown.", "A random 75 early fragments were searched again, about three times as hard and from another seed. In rev-vdW-DF2 that found a state over 0.1 eV lower (3% of a mean formation energy) in 6 of them, by at most 0.8 eV. The larger ones among them had had about 50 to 65 starts on PET-MAD, where later ones have 112."], "first_starts_that_became_something_else_on_PET-MAD": {"AlH(CH3CH(CH3)O)* + H*": 18, "AlH2* + CH3CH(CH3)O*": 2, "Al(CH3CH(CH3)O)* + 2 H*": 1}, "adsorption_energy_eV": {"reaction": "AlH2(CH3CH(CH3)O)(g) → AlH2(CH3CH(CH3)O)*", "rev-vdW-DF2": -2.38, "r²SCAN+rVV10": -2.66, "optB88-vdW": -2.39, "RPBE": -1.58, "range": "1.08 eV, 48% of their mean size (0.28 eV without RPBE)", "signs": "agree"}, "formation_energy_eV": {"reaction": "Al(solid) + 3 CH4(g) + H2O(g) → AlH2(CH3CH(CH3)O)* + 2.5 H2(g)", "rev-vdW-DF2": -0.18, "r²SCAN+rVV10": -0.07, "optB88-vdW": -0.43, "RPBE": 1.17, "range": "1.60 eV, 346% of their mean size (0.36 eV without RPBE)", "signs": "differ, but only by RPBE's"}, "desorption": {"about": "Whole, by detailed balance with an ideal gas, assuming that every collision sticks with no barrier, on 15 sites a nm². It may react sooner. The adsorbate's atoms vibrate harmonically on a rigid slab, with imaginary modes and those under 50 cm⁻¹ raised to that, which understates the entropy of what is loosely bound.", "°C": [200, 300, 400], "rev-vdW-DF2_zero_point_change_on_adsorbing_eV": 0.04, "free_energy_of_adsorption_at_10_Pa_eV": {"rev-vdW-DF2": [-0.96, -0.67, -0.39], "r²SCAN+rVV10": [-1.23, -0.94, -0.66], "optB88-vdW": [-0.96, -0.68, -0.39], "RPBE": [-0.15, 0.14, 0.42]}, "log10_rate_constant_per_s": {"rev-vdW-DF2": [-6.3, -2.0, 1.0], "r²SCAN+rVV10": [-9.2, -4.4, -1.1], "optB88-vdW": [-6.3, -2.1, 0.9], "RPBE": [2.3, 5.1, 7.0], "range": [11.5, 9.5, 8.1], "range_without_RPBE": [2.9, 2.4, 2.1]}}, "in_rev-vdW-DF2": {"bonded": "Al to 4 Al and 1 Ti; O to 1 Al; H to 1 Al", "bonds_to_the_slab_Å": {"Al1–Al(s)": [2.71, 2.85, 3.0, 3.1], "Al1–Ti(s)": [2.8], "O12–Al(s)": [1.87], "H14–Al(s)": [1.74]}, "own_bonds_Å": {"C2–C6": 1.52, "C6–C8": 1.52, "Al1–O12": 1.88, "C6–O12": 1.46, "Al1–H13": 1.6, "Al1–H14": 1.83}, "bader_charge_e": -1.0, "bader_charges_e": {"Al1": 1.51, "C2": 0.02, "C6": 0.45, "C8": 0.03, "O12": -1.47}, "work_function_eV": {"clean": 4.3, "with_it": 4.07}, "d_band_centre_of_the_bonded_atoms_when_clean_eV": 1.23, "largest_move_of_a_slab_atom_Å": 0.15, "wavenumbers_cm-1": "37 44 67 107 147 191 207 237 244 274 375 402 452 466 511 573 630 813 904 909 920 1038 1091 1130 1159 1307 1323 1328 1353 1368 1428 1433 1444 1452 1792 2885 2936 2941 3007 3010 3015 3019", "poses_and_their_eV_above_it_on_the_structures_mesh": [["Al to 4 Al and 1 Ti; O to 1 Al; H to 1 Al", 0.0], ["Al to 3 Al and 1 Ti; O to 1 Al; H to 1 Al", 0.08]], "structure_Å": "Al1 0.00 0.00 1.47; C2 -2.18 0.86 3.92; H3 -1.36 0.19 4.23; H4 -2.92 0.27 3.35; H5 -2.67 1.24 4.83; C6 -1.65 2.01 3.09; H7 -2.50 2.65 2.77; C8 -0.61 2.86 3.80; H9 -1.04 3.30 4.71; H10 0.25 2.24 4.09; H11 -0.26 3.67 3.14; O12 -1.07 1.49 1.85; H13 1.00 -0.25 2.70; H14 -1.15 -1.39 1.76; Ti(s) 0.22 0.08 -1.32; Al(s) -1.20 -2.03 0.14; Al(s) 1.57 2.19 -0.07; Al(s) 1.57 -2.06 -0.06; Al(s) -1.21 2.21 0.12"}, "run_times": ["a search for a fragment's poses with the learned potential PET-MAD (98 atoms): 632 s on 16 vCPUs (AMD EPYC).", "relaxations with a learned potential, and not DFT (98 atoms): 38 s on one shared H100.", "rev-vdW-DF2 relaxation of a slab, 6 runs (84 to 98 atoms): 22 to 566 s each on 16 vCPUs (AMD EPYC, Intel Xeon).", "rev-vdW-DF2 single point on a slab, with a search for lower electronic states, 3 runs (84 to 98 atoms): 16 to 228 s each on 16 vCPUs (AMD EPYC).", "r²SCAN+rVV10 single point on a slab, with a search for lower electronic states, 2 runs (84 to 98 atoms): 87 to 410 s each on 16 vCPUs (AMD EPYC, Intel Xeon).", "optB88-vdW single point on a slab, with a search for lower electronic states, 2 runs (84 to 98 atoms): 23 to 122 s each on 16 vCPUs (AMD EPYC, Intel Xeon).", "RPBE single point on a slab, with a search for lower electronic states, 2 runs (84 to 98 atoms): 21 to 33 s each on 16 vCPUs (AMD EPYC).", "rev-vdW-DF2 force constants of an adsorbate by finite differences in the DFT code, 3 runs (98 atoms): 387 to 1,311 s each on 16 vCPUs (AMD EPYC, Intel Xeon)."]}